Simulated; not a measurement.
{"formula": "Ca2Cu", "space_group": "Pnma", "property": "orbital make-up of the electronic states", "method": {"name": "r²SCAN+rVV10, with Löwdin's projections of the states", "program": "our DFT code", "known_error": "In our tests on 61 crystals, our DFT code and VASP agreed within 0.05 eV on a centre and 1 point on a share nine times in ten, but another choice of orbitals often changes a share by 10 to 60% of itself, and typically moves a centre by 0.1 eV, or by 0.3 for an early metal's d and 0.7 for a metal's p."}, "notes": ["Our DFT code projects the states on free atoms' orbitals, made orthogonal by Löwdin's method, and our own script averages over energy, so counts and shares are approximate.", "A shell's centre is the mean energy of the middle 80% of its filled states, over all its element's atoms, and its marks are the means around their 10% and 90% points. Its count includes its share of the bonds, so a formally empty shell has one too.", "Energies are from the Fermi level, and states are counted down to −12 eV. A shell may have gaps between its marks, so its centre is a mean and needn't be a level. Weight in a distant band can pull a mark far out, and the centre too.", "Densities of states are of both spins, and are converged to about 5%, except beside narrow peaks and in dips. Those at the Fermi level are averaged over about 0.1 eV, so beside a steep edge they take in its tail.", "The empty d shell of Ca is projected on for the shares, and not for the counts.", "The d shell of Ca is wide enough to take in part of the neighbours' states, so its weight at the Fermi level can be too high."], "caution": "Some of these results are doubtful; see the notes after them.", "structure": {"cell": {"a": 6.051, "b": 4.129, "c": 14.455}, "sites": [["Ca", "4c", 0.1324, 0.25, 0.1646], ["Ca", "4c", 0.365, 0.25, 0.9091], ["Cu", "4c", 0.3953, 0.25, 0.5153]], "relaxed_in": "r²SCAN+rVV10", "starting_structure": "a calculated one from the Materials Project"}, "values": {"filled_shells": {"Cu 3d": {"electrons_per_atom": 9.9, "centre_eV": -3.12, "lower_mark_eV": -3.7, "upper_mark_eV": -2.4}}, "states_at_the_fermi_level_per_eV_per_atom": 0.7, "mean_states_per_eV_per_atom_in_ranges_from_the_fermi_level": {"−1.5 to 0 eV": 0.51, "−0.3 to 0 eV": 0.66, "0 to 0.3 eV": 0.8, "0 to 1.5 eV": 1.05}, "shares_at_the_fermi_level_percent": {"Ca 3d": 52, "Cu 3d": 2, "the rest": 45}, "states_at_the_fermi_level_per_eV_per_atom_of_its_element": {"Ca 3d": 0.55, "Cu 3d": 0.051}}, "ground_state": {"method": "r²SCAN+rVV10", "program": "our DFT code", "energy_above_hull_meV_per_atom": 0, "magnetic_order": "none"}, "notes_on_the_results": {"notes": ["Within 1.5 eV of the Fermi level the density of states, per eV and atom and averaged over about 0.1 eV, is highest (1.24) at +1.25 eV. Within 1.5 eV of the Fermi level it is lowest (0.41) at −1.25 eV.", "The rest of the states lies in shells that aren't named, such as most elements' outer s, or in no orbital, as between the atoms. At the Fermi level it is so large that the named shells are a poor description. Most metals' empty p shells aren't projected on, so their neighbours' counts and shares take in part of that weight."]}, "run_times": {"this_property": ["Our DFT code, r²SCAN+rVV10 single point with density of states, 2 runs (12 atoms, 162 k-points, 880-point k-mesh for the density of states): 23 to 36 s each on 16 vCPUs (AMD EPYC).", "Of these, the runs added for the analysis of the shells used 6.1 vCPU-minutes.", "Of these, the runs added for the analysis of the Fermi level used 9.6 vCPU-minutes."]}}